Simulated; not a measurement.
{"title": "On ScF₃(100) at its fivefold site, one Sc atom takes 1 TMEDA", "sort": "ligand addition", "process": "A model of a step in thermal atomic layer etching. Materials and reagents are varied systematically, so this pair needn't be a known or workable etch.", "surface": "ScF₃(100) at its fivefold site. The reacting atom is one of the top Sc atoms, chosen for its low coordination. It starts with 5 F as neighbours, of which no F is terminal.", "notation": "Each energy is that of its equation's right side less the left, so it's negative where energy is released. What isn't in square brackets is a gas. TMEDA is tetramethylethylenediamine.", "series": [{"series": "On fluorides and fluorinated surfaces, a metal atom takes 1 TMEDA", "what_changes": "the surface", "here": "ScF₃(100) at its fivefold site"}, {"series": "On ScF₃(100) at its fivefold site, one Sc atom takes 1 of a neutral base", "what_changes": "the ligand", "here": "TMEDA"}], "method": {"slab": "The slab was cut from the crystal, at r²SCAN+rVV10's lattice, as a stoichiometric and nonpolar one whose ending the learned potential PET-MAD chose. Both its sides were relaxed in r²SCAN+rVV10 before its lowest atoms were held. For this record DFT relaxed all but the 35 held atoms of the slab's 120 (Sc₃₀F₉₀), in a periodic cell of 12.72 by 12.72 Å at 90° (1.62 nm²) that is 32.5 Å high.", "dft": "Plane-wave PAW DFT in our DFT code, with a cutoff of 570 eV (around which the plane waves fade out), the Γ point alone, Gaussian smearing of 0.02 eV and a dipole correction. Each gas is one molecule in a box, at the same cutoff. Structures were converged on r²SCAN+rVV10's own forces, to 0.03 eV/Å unless a doubt says otherwise, by our optimiser, in which a learned potential only chooses the next point. Each energy is then a single point with a search for lower electronic states, magnetic ones included. The values in HSE06-D3(BJ), rev-vdW-DF2, RPBE and ωB97M-V are such single points on r²SCAN+rVV10's structures, and not those methods' own minima or saddles. RPBE has no dispersion term, so can put a state that dispersion binds, as it does a large adsorbed molecule, far too high.", "search": "Each changed surface was searched with the potential PET-MAD-S 1.6, learned from r²SCAN without spin, with D3(BJ) added, in 288 to 528 relaxations from random starts, short hot dynamics, ligands placed anew and hops of anions. Only forms in which every ligand is whole and bonded to the reacting atom, and no other metal atom has moved by over 1.6 Å, were counted. Those counts include a deeper search, from new starts and with more moves of anions, for the surface without its Sc atom and 3 F. For the surface with 1 TMEDA on its Sc atom, DFT also relaxed a form that was found from another start. The vacancy was also searched without the limit on moves. More starts were then made from these states' forms and their relatives' (with other ligands, or more or fewer, on this slab or a like one), and most were first relaxed and ranked with a second learned potential. Such a start led DFT to the given form of [the surface without its Sc atom and 3 F] and [the surface without its Sc atom and 3 F, with its other metal atoms free to change sites]. This record's counts and times leave out that ranking, and the starts that weren't kept. Molecules' shapes and spins were searched with the learned potential OrbMol-v2. DFT relaxed the lowest one or few of each, and its own lowest is given. A lower form may exist.", "crystal": "The bulk crystal is ScF₃ in the space group Pm-3m, relaxed in r²SCAN+rVV10, with a 5×5×5 mesh of k-points."}, "known_errors": ["This sort of step hasn't been checked against measurements on surfaces.", "A search with twice the effort and another seed led DFT to a form of one of the changed surfaces over 0.1 eV lower in 11 of 46 repeated cases (by up to 1.33 eV). Those repeats were made without any deeper search. On halides, slabs with 1.5 to 2.1 times the atoms changed 12 cases' energies by 0.076 eV on average (2.1% of their mean size), and by at most 0.22. VASP, on the same structures and where it found the same total moments, changed 26 cases' energies by 0.035 eV on average (1.3% of their mean size), and by at most 0.18. A finer k-mesh changed 24 cases' energies by 0.007 eV on average (0.2% of their mean size), and by at most 0.08.", "With two or more ligands on the atom, one search alone can miss a far lower form. ", "Molecules and crystals passed our check of the changes between like cases, against measured or tabulated enthalpies, which include the vibrations that these energies lack. r²SCAN+rVV10's mean errors, with their shares of the enthalpies' mean size, were 0.17 eV (5%) for 19 sublimations of halides, 0.10 eV (9%) for 13 gaseous dimers and adducts, 0.31 eV (33%) for 9 gas reactions that each exchange two to four F for Cl (half of it from InF₃ alone) and 0.33 eV (35%) for 4 reactions that form gaseous acetylacetonates. In the first two groups its values mostly lie above the enthalpies. On r²SCAN+rVV10's structures the four shares were 4, 8, 50 and 52% in HSE06-D3(BJ); 11, 10, 39 and 46% in rev-vdW-DF2; 43, 42, 41 and 53% in RPBE; 4, 5, 35 and 24% in ωB97M-V.", "Energies are electronic ones, extrapolated to no smearing, with no zero-point, thermal or entropy terms and no spin–orbit coupling. They hold for this slab and coverage, and the slab's size wasn't varied for this case.", "These are differences between minima. No barrier was calculated, nor any decomposition of the ligands, and each gas is the one written molecule, though some would condense or form larger ones."], "doubts": ["Some of these results are doubtful; see the notes after them."], "values": [{"quantity": "energy to take up the last ligand", "definition": "[the starting surface] + TMEDA → [the surface with 1 TMEDA on its Sc atom]", "eV": {"r²SCAN+rVV10": -2.63, "HSE06-D3(BJ)": -2.49, "rev-vdW-DF2": -2.22, "RPBE": -0.56, "ωB97M-V": -2.69}, "agreement": "The 4 methods with dispersion agree on the sign, and span 0.47 eV, or 18% of r²SCAN+rVV10's value. RPBE, without dispersion, has the same sign as r²SCAN+rVV10."}, {"quantity": "energy for the atom to leave with its ligands", "definition": "[the surface with 1 TMEDA on its Sc atom] → [the surface without its Sc atom and 3 F] + ScF₃(TMEDA)", "eV": {"r²SCAN+rVV10": 5.27, "HSE06-D3(BJ)": 5.76, "rev-vdW-DF2": 4.84, "RPBE": 3.63, "ωB97M-V": 5.4}, "agreement": "The 4 methods with dispersion agree on the sign, and span 0.92 eV, or 17% of r²SCAN+rVV10's value. RPBE, without dispersion, has the same sign as r²SCAN+rVV10."}, {"quantity": "energy for the atom to leave as its plain halide", "definition": "[the starting surface] → [the surface without its Sc atom and 3 F] + ScF₃", "eV": {"r²SCAN+rVV10": 5.04, "HSE06-D3(BJ)": 5.53, "rev-vdW-DF2": 4.78, "RPBE": 4.57, "ωB97M-V": 5.09}, "agreement": "The 4 methods with dispersion agree on the sign, and span 0.75 eV, or 15% of r²SCAN+rVV10's value. RPBE, without dispersion, has the same sign as r²SCAN+rVV10."}, {"quantity": "energy of the whole removal from this site", "definition": "[the starting surface] + TMEDA → [the surface without its Sc atom and 3 F] + ScF₃(TMEDA)", "eV": {"r²SCAN+rVV10": 2.64, "HSE06-D3(BJ)": 3.27, "rev-vdW-DF2": 2.62, "RPBE": 3.07, "ωB97M-V": 2.72}, "agreement": "The 4 methods with dispersion agree on the sign, and span 0.65 eV, or 25% of r²SCAN+rVV10's value. RPBE, without dispersion, has the same sign as r²SCAN+rVV10."}, {"quantity": "energy of the vacancy's healing", "definition": "[the surface without its Sc atom and 3 F] → [the surface without its Sc atom and 3 F, with its other metal atoms free to change sites]", "eV": {"r²SCAN+rVV10": -0.47, "HSE06-D3(BJ)": -0.46, "rev-vdW-DF2": -0.44, "ωB97M-V": -0.5}}, {"quantity": "energy of the whole removal from the bulk crystal", "definition": "[one Sc atom's share of the bulk crystal] + TMEDA → ScF₃(TMEDA)", "eV": {"r²SCAN+rVV10": 1.36, "HSE06-D3(BJ)": 1.44, "rev-vdW-DF2": 1.11, "RPBE": 0.98, "ωB97M-V": 1.41}, "agreement": "The 4 methods with dispersion agree on the sign, and span 0.33 eV, or 24% of r²SCAN+rVV10's value. RPBE, without dispersion, has the same sign as r²SCAN+rVV10."}], "notes": ["With 1 TMEDA, 1 of the surface's own F has gone to a new site, and that state's energy includes this, on which the methods can differ much.", "The energies of leaving and removal are to the vacancy at the atom's own site. Adding the energy of healing gives them once its neighbours have moved. The healed form includes a wider rearrangement of the slab."], "states": {"about": "All of these are r²SCAN+rVV10's, unless a key names another method. An atom's number is its place in the cell, and a bonded neighbour is any atom within about 1.3 times the sum of the covalent radii. A slab's gap and edges are those of the whole thin slab at its k-points, surface states and underside included, so they aren't the material's own. Where a molecule has no bound empty level, its LUMO is a state of its box. The dipole is the whole cell's, and is positive where its positive end is on top. Numbers differ from state to state. Positions are those of the reacting atom, its ligands and their bonded neighbours, or of the atoms around a vacancy, with the vacuum along +z.", "each": [{"state": "the starting surface", "formula": "Sc₃₀F₉₀", "bonded_neighbours_Å": {"Sc23": "F70 1.92, F97 1.98, F98 1.99, F99 1.99, F92 1.99"}, "bonds_that_tie_it_to_the_surface_Å": {"Sc23": [1.92, 1.98, 1.99, 1.99, 1.99]}, "bader_charges_e": {"Sc23": 2.27}, "gap_eV": {"r²SCAN+rVV10": 5.96, "HSE06-D3(BJ)": 7.66}, "band_edges_from_the_vacuum_eV": {"r²SCAN+rVV10": {"highest_filled": -10.08, "lowest_empty": -4.12}, "HSE06-D3(BJ)": {"highest_filled": -11.18, "lowest_empty": -3.52}}, "dipole_e_Å": 0.01, "positions_Å": "Sc23 8.91 1.27 15.91; F70 8.82 1.41 13.99; F92 10.78 0.63 16.08; F97 9.55 3.12 16.28; F98 7.06 1.87 16.30; F99 8.31 -0.61 16.11"}, {"state": "the surface with 1 TMEDA on its Sc atom", "formula": "Sc₃₀C₆H₁₆N₂F₉₀", "other_starts_relaxed_by_dft_lie_higher_by_eV": [0.38, 0.4, 0.75, 0.77], "bonded_neighbours_Å": {"Sc23": "F97 2.00, F70 2.00, F99 2.00, F92 2.00, F98 2.05, N126 2.37"}, "bonds_that_tie_it_to_the_surface_Å": {"Sc23": [2.0, 2.0, 2.0, 2.0, 2.05]}, "ligands'_bonds_to_metal_atoms_Å": ["TMEDA: N121–Sc26 2.32, N126–Sc23 2.37"], "rise_from_its_starting_place_Å": 0.14, "bader_charges_e": {"Sc23": 2.25, "N121": -1.09, "N126": -1.08, "sum over the ligands": 0.22}, "gap_eV": {"r²SCAN+rVV10": 4.62, "HSE06-D3(BJ)": 6.0}, "band_edges_from_the_vacuum_eV": {"r²SCAN+rVV10": {"highest_filled": -7.39, "lowest_empty": -2.77}, "HSE06-D3(BJ)": {"highest_filled": -8.13, "lowest_empty": -2.13}}, "dipole_e_Å": 1.2, "positions_Å": "Sc23 8.93 1.27 16.04; Sc26 5.06 2.50 16.20; F70 8.88 1.35 14.05; F92 10.83 0.65 16.08; F97 9.52 3.17 16.21; F98 6.96 1.86 16.08; F99 8.28 -0.61 16.09; N121 5.29 2.57 18.52; C122 4.58 1.51 19.25; C123 4.71 3.88 18.94; C124 6.75 2.60 18.85; C125 7.41 1.22 18.84; N126 8.83 1.22 18.41; C127 9.60 2.30 19.07; C128 9.43 -0.07 18.84; H129 4.95 0.53 18.98; H130 3.52 1.56 19.00; H131 4.70 1.65 20.33; H132 5.28 4.70 18.51; H133 4.75 3.96 20.03; H134 3.67 3.93 18.62; H135 7.23 3.28 18.13; H136 6.87 3.07 19.83; H137 7.35 0.79 19.85; H138 6.88 0.53 18.18; H139 10.65 2.20 18.77; H140 9.54 2.18 20.16; H141 9.26 3.29 18.79; H142 10.45 -0.13 18.49; H143 8.83 -0.90 18.48; H144 9.44 -0.11 19.94"}, {"state": "TMEDA", "formula": "C₆H₁₆N₂", "bader_charges_e": {"N6": -1.03}}, {"state": "the surface without its Sc atom and 3 F", "formula": "Sc₂₉F₈₇", "other_starts_relaxed_by_dft_lie_higher_by_eV": [0.4, 0.5, 0.62, 0.79], "bonded_neighbours_Å": {"Sc13": "F39 1.91, F69 2.00, F68 2.00, F70 2.00, F61 2.01", "Sc25": "F100 1.99, F109 2.03, F77 2.04, F90 2.04, F99 2.08, F101 2.21", "Sc23": "F97 2.00, F108 2.01, F95 2.02, F71 2.03, F92 2.11, F96 2.16", "Sc24": "F74 1.98, F98 2.00, F94 2.00, F108 2.13, F97 2.13, F99 2.14", "Sc28": "F86 2.00, F105 2.01, F106 2.03, F89 2.04, F109 2.11, F100 2.14", "F95": "Sc23 2.02, Sc22 2.11", "F90": "Sc25 2.04, Sc29 2.09"}, "gap_eV": {"r²SCAN+rVV10": 5.6, "HSE06-D3(BJ)": 7.32}, "dipole_e_Å": 0.18, "positions_Å": "Sc13 8.92 1.25 11.89; Sc23 7.74 -3.77 15.88; Sc24 6.18 -6.68 15.83; Sc25 3.96 2.60 15.89; Sc28 1.01 4.07 15.81; F90 2.55 1.25 15.30; F95 9.05 -5.18 15.27"}, {"state": "ScF₃(TMEDA)", "formula": "ScC₆H₁₆N₂F₃", "bonded_neighbours_Å": {"Sc1": "F3 1.88, F4 1.88, F2 1.89, N10 2.38, N5 2.40"}, "bader_charges_e": {"Sc1": 2.12, "F2": -0.76, "F3": -0.75, "F4": -0.76, "N5": -1.08, "N10": -1.08}, "homo_lumo_gap_eV": {"r²SCAN+rVV10": 6.22, "HSE06-D3(BJ)": 6.82}, "positions_Å": "Sc1 7.33 7.66 9.52; F2 6.38 7.41 7.91; F3 8.32 6.13 9.98; F4 6.10 8.28 10.80; N5 8.91 8.67 8.02; C6 9.48 7.45 7.40; C7 8.28 9.48 6.97; C8 9.96 9.44 8.71; C9 10.14 8.93 10.13; N10 8.86 8.92 10.85; C11 8.35 10.27 11.09; C12 9.00 8.21 12.13; H13 10.21 7.72 6.62; H14 9.97 6.84 8.16; H15 8.68 6.87 6.96; H16 7.82 10.36 7.42; H17 7.51 8.89 6.48; H18 9.02 9.81 6.23; H19 9.66 10.48 8.73; H20 10.91 9.39 8.17; H21 10.89 9.54 10.66; H22 10.51 7.90 10.12; H23 7.42 10.19 11.64; H24 9.07 10.87 11.66; H25 8.14 10.79 10.15; H26 9.70 8.74 12.79; H27 8.02 8.17 12.61; H28 9.34 7.20 11.94"}, {"state": "ScF₃", "formula": "ScF₃", "bonded_neighbours_Å": {"Sc1": "F3 1.84, F4 1.84, F2 1.84"}, "bader_charges_e": {"Sc1": 2.16, "F4": -0.72}}, {"state": "the surface without its Sc atom and 3 F, with its other metal atoms free to change sites", "formula": "Sc₂₉F₈₇", "other_starts_relaxed_by_dft_lie_higher_by_eV": [0.77, 0.79, 0.99, 1.0, 1.0, 1.1, 1.26], "bonded_neighbours_Å": {"Sc29": "F69 1.92, F96 1.96, F97 2.02, F91 2.02, F95 2.12", "F95": "Sc22 2.11, Sc29 2.12", "F69": "Sc29 1.92, Sc13 2.10", "F97": "Sc29 2.02, Sc23 2.17", "F96": "Sc29 1.96, Sc25 2.12", "F91": "Sc29 2.02, Sc26 2.12", "Sc26": "F81 1.95, F103 2.03, F104 2.04, F98 2.08, F109 2.09, F91 2.12", "Sc21": "F63 1.96, F105 2.04, F93 2.07, F107 2.10, F108 2.10, F92 2.10"}, "gap_eV": {"r²SCAN+rVV10": 5.53, "HSE06-D3(BJ)": 7.13}, "dipole_e_Å": 1.14}]}, "notes_on_the_results": {"doubts": ["In the surface without its Sc atom and 3 F, 3 atoms that lay over 6 Å from the site have moved by over 0.9 Å, so its energy includes a wider rearrangement, and may depend on the cell.", "Against the bulk crystal the vacancy costs 1.28 eV in r²SCAN+rVV10 but 1.83 in HSE06-D3(BJ), so its form may be peculiar to the former."]}, "run_times": ["r²SCAN+rVV10 relaxation in our DFT code, with the learned potential PET-MAD choosing the steps, 20 runs (116 to 144 atoms): 44 to 432 s each on 16 vCPUs (AMD EPYC, AMD EPYC 9755, Intel Xeon, Intel Xeon 6975P-C).", "r²SCAN+rVV10 single point in our DFT code, with a search for lower electronic states, 20 runs (116 to 144 atoms): 87 to 352 s each on 16 vCPUs (AMD EPYC, AMD EPYC 9755, Intel Xeon).", "search for low forms with the learned potential PET-MAD and D3(BJ), 3 runs (116 to 144 atoms): 1,313 to 9,185 s each on 16 vCPUs (AMD EPYC, Intel Xeon).", "search for low forms with the learned potential PET-MAD and D3(BJ), 3 runs (116 to 120 atoms): 1,536 to 3,007 s each on 32 vCPUs (AMD EPYC).", "rev-vdW-DF2 single point in our DFT code, with a search for lower electronic states, 4 runs (116 to 144 atoms): 55 to 163 s each on 16 vCPUs (AMD EPYC, AMD EPYC 9755).", "RPBE single point in our DFT code, with a search for lower electronic states, 4 runs (116 to 144 atoms): 38 to 149 s each on 16 vCPUs (AMD EPYC, AMD EPYC 9755).", "HSE06-D3(BJ) single point in our DFT code, with a search for lower electronic states, 4 runs (116 to 144 atoms): 18 to 31 s each on one H100.", "ωB97M-V single point in our DFT code, with a search for lower electronic states (120 atoms): 54 s on one H200.", "ωB97M-V single point in our DFT code, with a search for lower electronic states, 3 runs (116 to 144 atoms): 52 to 86 s each on one H100.", "search for a molecule's low forms with the learned potential OrbMol-v2, 3 runs (4 to 28 atoms): 13 to 89 s each on 8 vCPUs (AMD EPYC).", "r²SCAN+rVV10 relaxation of a molecule in our DFT code, with the learned potential OrbMol-v2 choosing the steps, 3 runs (4 to 28 atoms): 16 to 96 s each on 16 vCPUs (AMD EPYC, Intel Xeon).", "r²SCAN+rVV10 single point of a molecule in our DFT code, with a search for lower electronic states, 2 runs (4 to 24 atoms): 37 to 62 s each on 8 vCPUs (AMD EPYC).", "rev-vdW-DF2 single point of a molecule in our DFT code, with a search for lower electronic states, 2 runs (4 to 24 atoms): 20 to 32 s each on 8 vCPUs (AMD EPYC).", "RPBE single point of a molecule in our DFT code, with a search for lower electronic states, 2 runs (4 to 24 atoms): 9 to 18 s each on 8 vCPUs (AMD EPYC).", "HSE06-D3(BJ) single point of a molecule in our DFT code, with a search for lower electronic states (24 atoms): 14 s on one H200.", "ωB97M-V single point of a molecule in our DFT code, with a search for lower electronic states (24 atoms): 26 s on one H200.", "r²SCAN+rVV10 single point of a molecule in our DFT code, with a search for lower electronic states (28 atoms): 92 s on 16 vCPUs (Intel Xeon).", "rev-vdW-DF2 single point of a molecule in our DFT code, with a search for lower electronic states (28 atoms): 45 s on 16 vCPUs (Intel Xeon).", "RPBE single point of a molecule in our DFT code, with a search for lower electronic states (28 atoms): 54 s on 16 vCPUs (Intel Xeon).", "HSE06-D3(BJ) single point of a molecule in our DFT code, with a search for lower electronic states (28 atoms): 321 s on 16 vCPUs (Intel Xeon).", "ωB97M-V single point of a molecule in our DFT code, with a search for lower electronic states (28 atoms): 197 s on 16 vCPUs (AMD EPYC).", "HSE06-D3(BJ) single point of a molecule in our DFT code, with a search for lower electronic states (4 atoms): 24 s on 8 vCPUs (AMD EPYC).", "ωB97M-V single point of a molecule in our DFT code, with a search for lower electronic states (4 atoms): 60 s on 8 vCPUs (AMD EPYC).", "r²SCAN+rVV10 single point of the bulk crystal in our DFT code, with a search for lower electronic states (4 atoms): 5 s on 16 vCPUs (AMD EPYC).", "rev-vdW-DF2 single point of the bulk crystal in our DFT code, with a search for lower electronic states (4 atoms): 4 s on 16 vCPUs (AMD EPYC).", "RPBE single point of the bulk crystal in our DFT code, with a search for lower electronic states (4 atoms): 5 s on 16 vCPUs (AMD EPYC).", "HSE06-D3(BJ) single point of the bulk crystal in our DFT code, with a search for lower electronic states (4 atoms): 13 s on one H200.", "ωB97M-V single point of the bulk crystal in our DFT code, with a search for lower electronic states (4 atoms): 16 s on one H200."]}